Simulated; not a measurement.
{"formula": "RuP3O9", "space_group": "C2/c", "property": "band gap", "method": {"name": "HSE06, without phonons or spin–orbit coupling", "program": "dft", "known_error": "In our one test on a magnet of a 4d or 5d metal HSE06's gap was about 2 eV wider than the measured one, and in 44 magnetic insulators of 3d metals it missed by 0.7 eV on average."}, "notes": ["Whether the gap is direct is judged in the zone of the magnetic cell, which is twice as large as the crystal's primitive cell and folds its bands.", "Excitations within a partly filled d shell can absorb light far below this gap.", "An atomic sphere holds only a third to three quarters of a 4d or 5d ion's spin.", "The remaining notes are on the crystal's structure and ground state.", "A real form can lie above another if it is made at high pressure or temperature. DFT can also misrank two forms, as r²SCAN puts rutile above anatase, and hcp Co above bcc.", "r²SCAN can choose the wrong magnetic order, or give one to a crystal that really has none."], "caution": "The crystal's structure or ground state is in some doubt; see the notes after the results.", "structure": {"cell": {"a": 13.214, "b": 6.513, "c": 9.399, "beta": 126.77}, "sites": [["Ru", "4c", 0.25, 0.25, 0], ["P", "4e", 0, 0.4512, 0.25], ["P", "8f", 0.1141, 0.0947, 0.1809], ["O", "4a", 0, 0, 0], ["O", "8f", 0.0574, 0.3095, 0.1791], ["O", "8f", 0.0999, 0.4304, 0.9105], ["O", "8f", 0.1358, 0.0244, 0.8333], ["O", "8f", 0.2259, 0.1272, 0.1816]], "relaxed_in": "r²SCAN", "starting_structure": "a calculated one from the Materials Project"}, "values": {"band_gap_eV": 2.56, "gap_type": "direct", "least_direct_gap_eV": 2.56, "sizes_of_the_largest_moments_within_atomic_spheres_μB": {"Ru": 0.64}}, "ground_state": {"method": "r²SCAN", "program": "dft", "energy_above_hull_meV_per_atom": 16, "band_gap_eV": 0.86, "magnetic_order": "antiferromagnetic"}, "notes_on_the_results": {"notes": ["The remaining notes are on the crystal's structure and ground state.", "The crystal lies 16 meV per atom above another structure of this formula, one from the Materials Project in space group P-1.", "The ground state leaves out spin–orbit coupling, which is strong on Ru, and can change or remove the moments, and with them the order and any gap."]}, "run_times": {"this_property": ["HSE06 single point with band energies (52 atoms, 12 k-points, bands at 6 k-points, spin-polarised): 79 s on 32 vCPUs (AMD EPYC)."]}}